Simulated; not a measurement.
{"material": "amorphous SiO₂/largely crystalline HfO₂ with an oxide layer of 50% La and 50% Lu, at 10.9×10¹⁴ cations/cm²", "family": "thinner and thicker dipole layers between amorphous silica and largely crystalline hafnia", "design": {"dopant": "La", "codopant": "Lu", "share": 50, "cations": 12}, "added_cations_1e14_per_cm2": {"La": 5.44, "Lu": 5.44}, "method": "Learned potentials made this structure. NEP89 quenched the two films, and PET-MAD relaxed them, and then, with every mass set to 25 u, melted the middle of the stack at 5000 K, held it at 3200 K for 4.5 ps, cooled it to 1400 K in 9 ps and then to 100 K, and relaxed it. r²SCAN at 500 eV (PAW, Γ point, dipole correction) then relaxed it for up to 12 steps, towards 0.12 eV/Å. Atoms tagged 0 stayed where the potentials put them, and those tagged 2 moved as one body. The undoped stacks' and crystalline oxides' values were calculated beforehand in the DFT code, with the same PAW files. A threshold shift is the vacuum step of a blank, which is the same stack with a layer of HfO₂, less this stack's. The blank's layer has as many cations as this one. What HSE06 adds to the blank is taken from a blank with eight. No cell was tested for whether bonds still join the silica to the hafnia.", "check_against_measurements": "At this dose the method failed its check. With La, Al and Y, mean shifts from the blank were 0.37 V off, where predicting no shift gives 0.29, though the three came out in the measured order. From the stack with no layer, which wasn't the check's zero, they were 0.20 V off. The measured values were interpolated or scaled from other doses, and the other elements and quantities are unchecked at this one. Measured with La alone, in other stacks: −55 mV for each 10¹⁴/cm² (Suarez-Segovia et al., IEEE Electron Device Letters), and −0.35 V from a cap of unknown dose (Sato et al., VLSI Symposium 2008). No measured shift was compared for Lu.", "limits": "There is no silicon channel, gate metal or fixed charge, and the layer was put at the interface by hand. The potentials have no explicit long-range electrostatics. PET-MAD's energies favour large dipoles more than r²SCAN's do, so it probably exaggerates differences between layers. The slab's free faces can set its gap. The melt's height is fixed by an assumed volume for each oxide, which the added thickness mostly repeats.", "note": "This is one small glass. Its step scatters from glass to glass by 0.6 to 1.2 V, depending on the layer, so only the mean of many is a prediction. A state's shares are as the DFT code divides it among the atoms, and another division would give other shares.", "zero_of_the_shifts": "The blank only adds HfO₂ to HfO₂, which should shift nothing, yet its vacuum step lies 0.41 ± 0.05 V from that of the stack with no layer, for an unknown cause. So the zero of these shifts is unsure by about that much, and those from the blank were mostly more negative than the measured ones.", "threshold_shift_of_all_cells_V": {"mean": -0.626, "standard_error": 0.07, "cells": 127, "mean_from_the_stack_with_no_layer": -0.213}, "r2SCAN": {"vacuum_step_hafnia_less_silica_eV": -1.337, "slab_gap_eV": 3.015, "highest_filled_state_shares": {"Si": 0.03, "O": 0.92, "Hf": 0.0, "Lu": 0.03, "La": 0.02}, "lowest_empty_state_shares": {"Si": 0.0, "O": 0.4, "Hf": 0.53, "Lu": 0.07, "La": 0.01}, "threshold_shift_V": -0.383, "largest_force_left_eV_per_angstrom": 0.256, "dopants": {"La": {"effective_coordination_number": 6.04, "oxygen_bond_angstrom": 2.44, "share_of_its_oxygens_on_Si": 0.45, "share_of_its_oxygens_on_Hf": 0.67}, "Lu": {"effective_coordination_number": 5.46, "oxygen_bond_angstrom": 2.203, "share_of_its_oxygens_on_Si": 0.47, "share_of_its_oxygens_on_Hf": 0.57}}, "Si_O_Si_bridges": 38, "oxygens_on_one_Si": 21, "O_O_bonds": 0}, "structure_from_the_learned_potentials": {"cell_angstrom": [10.5, 10.5, 31.0], "elements": "Si O O Si Si O O O O Si O O O Si O Si O Si O O O O Si O Si Si Si Si O O Si O O O Si Si Si Si O O O O Si O O O Si O O O O O O O O Si O O O O O O O O O Si O Si O Si O Si O O O Hf O O Hf O Hf Hf Hf O O Hf Hf O Hf O O O Hf O Hf O O O O O Hf Hf O O Hf O Hf O O O O O O Hf Hf O O Hf O O O O O Hf O Hf O O O Hf O Hf O O O Hf Hf O O Hf O O O O O O Lu La O O La La Lu O O O Lu O O Lu O La O O Lu Lu O O La La O O O O", "tags": "011110101110101011011100011100110011010010000101001111111101111000100001212211212121211222211211112122212211112111122122121122222212211212112121111111111111111111111111111111", "positions_angstrom": [[6.169, 8.598, 8.666], [7.694, 1.676, 11.674], [9.769, 2.765, 10.492], [8.417, 0.269, 11.242], [8.678, 2.339, 14.784], [3.147, 6.063, 6.906], [3.312, 5.714, 11.011], [7.966, 6.501, 6.163], [5.649, 8.095, 10.134], [9.617, 8.13, 16.84], [1.544, 0.956, 14.404], [3.481, 0.656, 8.326], [7.706, 1.034, 14.68], [1.668, 5.991, 7.597], [2.446, 4.74, 13.248], [1.436, 3.488, 6.297], [1.649, 10.004, 12.062], [5.157, 7.062, 13.692], [7.749, 8.847, 8.857], [9.392, 2.652, 13.29], [5.112, 1.243, 10.321], [1.781, 7.715, 11.528], [9.06, 3.06, 6.643], [9.16, 4.525, 7.288], [2.323, 1.757, 8.514], [8.628, 2.983, 11.776], [3.74, 4.847, 12.322], [1.834, 6.345, 10.676], [2.502, 4.258, 5.284], [5.231, 5.897, 5.506], [8.915, 7.925, 9.546], [8.096, 4.44, 11.849], [0.892, 1.212, 9.036], [1.892, 6.64, 9.076], [6.771, 8.16, 11.32], [6.407, 0.175, 15.281], [6.396, 6.218, 6.65], [0.468, 8.903, 11.745], [6.425, 4.864, 7.588], [9.197, 1.808, 7.676], [10.212, 8.596, 10.22], [5.918, 7.503, 7.506], [6.14, 3.351, 7.011], [2.119, 2.193, 6.962], [5.834, 2.175, 8.08], [2.864, 2.565, 9.874], [3.899, 4.96, 5.934], [7.908, 3.689, 15.341], [10.445, 3.09, 5.703], [4.702, 3.563, 6.262], [10.299, 7.964, 12.908], [3.408, 1.355, 12.295], [0.533, 5.508, 11.144], [3.394, 3.625, 16.438], [4.95, 5.471, 13.291], [4.012, 2.175, 11.062], [4.524, 3.558, 11.694], [8.886, 0.53, 9.704], [7.493, 2.953, 6.128], [5.673, 1.446, 16.067], [8.092, 7.266, 10.852], [7.263, 9.677, 11.466], [9.006, 3.86, 18.066], [9.209, 6.753, 8.494], [0.376, 6.528, 6.676], [5.028, 0.92, 8.745], [6.357, 7.55, 12.721], [9.854, 1.72, 9.159], [5.696, 10.062, 8.245], [9.309, 6.097, 7.046], [1.32, 4.409, 7.657], [2.374, 4.859, 16.846], [7.299, 10.138, 23.898], [7.09, 0.482, 19.764], [2.046, 2.402, 25.664], [5.55, 3.774, 24.188], [9.098, 3.48, 21.984], [8.352, 7.202, 16.345], [3.801, 6.357, 25.291], [2.286, 1.056, 21.185], [2.049, 3.772, 24.19], [7.223, 7.398, 21.578], [9.049, 9.024, 24.191], [5.642, 8.834, 21.974], [5.552, 5.212, 25.714], [5.384, 9.832, 20.071], [1.932, 4.546, 20.251], [7.298, 7.612, 23.707], [0.301, 6.359, 25.291], [0.296, 7.611, 23.706], [9.049, 7.653, 25.664], [5.596, 3.434, 22.059], [3.833, 2.317, 21.621], [5.551, 10.462, 25.714], [0.056, 2.491, 17.832], [7.083, 8.48, 19.828], [9.498, 1.004, 18.648], [5.323, 0.938, 21.49], [2.046, 7.652, 25.666], [5.484, 6.302, 21.316], [2.048, 9.023, 24.192], [7.301, 6.358, 25.29], [3.794, 7.611, 23.708], [0.479, 3.029, 19.824], [0.3, 1.109, 25.288], [0.299, 10.136, 23.9], [8.908, 9.903, 20.12], [6.167, 6.145, 17.731], [2.319, 6.342, 20.948], [2.046, 3.562, 22.074], [0.296, 2.36, 23.704], [8.903, 0.868, 21.563], [6.936, 9.724, 16.525], [9.077, 4.331, 20.139], [7.14, 1.952, 21.575], [9.049, 10.462, 25.714], [3.793, 2.36, 23.705], [6.945, 7.998, 17.762], [0.301, 4.888, 23.901], [2.05, 10.461, 25.715], [5.606, 6.984, 15.246], [5.547, 2.403, 25.66], [4.199, 0.769, 18.928], [3.983, 1.783, 17.158], [2.052, 5.21, 25.716], [3.8, 1.109, 25.289], [9.047, 2.403, 25.66], [3.8, 4.887, 23.901], [5.547, 7.653, 25.662], [9.05, 3.774, 24.188], [0.473, 9.805, 20.184], [7.3, 1.11, 25.287], [3.799, 10.136, 23.901], [8.824, 8.684, 21.811], [1.962, 9.19, 17.854], [5.549, 9.024, 24.19], [2.255, 0.021, 19.404], [7.295, 2.363, 23.704], [5.562, 3.238, 17.774], [1.288, 10.385, 16.019], [9.051, 5.212, 25.714], [7.906, 5.863, 20.472], [7.3, 4.889, 23.898], [2.612, 5.392, 18.387], [1.958, 8.798, 14.997], [3.427, 0.171, 16.06], [3.872, 7.461, 21.632], [1.062, 1.704, 12.374], [3.381, 9.103, 20.356], [9.776, 2.012, 15.963], [3.772, 8.212, 16.438], [5.644, 4.75, 19.624], [9.425, 6.034, 12.346], [10.254, 5.674, 14.285], [10.014, 9.462, 16.085], [2.71, 6.084, 15.837], [1.623, 6.779, 13.899], [9.071, 8.539, 18.372], [1.814, 1.396, 17.73], [9.551, 5.261, 16.176], [5.132, 8.74, 18.296], [5.654, 4.673, 15.835], [0.882, 4.201, 16.818], [9.784, 10.425, 12.029], [0.299, 1.846, 21.655], [3.311, 10.076, 13.626], [3.649, 3.466, 20.0], [0.126, 5.538, 19.888], [0.963, 7.535, 19.314], [7.404, 1.81, 17.825], [3.766, 7.84, 13.556], [0.236, 6.976, 17.07], [5.418, 9.97, 14.259], [7.35, 3.101, 19.964]]}, "structure_after_r2SCAN": {"cell_angstrom": [10.5, 10.5, 31.0], "elements": "Si O O Si Si O O O O Si O O O Si O Si O Si O O O O Si O Si Si Si Si O O Si O O O Si Si Si Si O O O O Si O O O Si O O O O O O O O Si O O O O O O O O O Si O Si O Si O Si O O O Hf O O Hf O Hf Hf Hf O O Hf Hf O Hf O O O Hf O Hf O O O O O Hf Hf O O Hf O Hf O O O O O O Hf Hf O O Hf O O O O O Hf O Hf O O O Hf O Hf O O O Hf Hf O O Hf O O O O O O Lu La O O La La Lu O O O Lu O O Lu O La O O Lu Lu O O La La O O O O", "tags": "011110101110101011011100011100110011010010000101001111111101111000100001212211212121211222211211112122212211112111122122121122222212211212112121111111111111111111111111111111", "positions_angstrom": [[6.169, 8.598, 8.666], [7.616, 1.758, 11.545], [9.756, 2.834, 10.405], [8.331, 0.317, 11.218], [8.526, 2.386, 14.54], [3.147, 6.063, 6.906], [3.262, 5.895, 11.152], [7.966, 6.501, 6.163], [5.615, 8.091, 10.114], [9.402, 8.191, 16.523], [1.462, 1.112, 14.273], [3.481, 0.656, 8.326], [7.54, 1.11, 14.396], [1.668, 5.991, 7.597], [2.447, 4.188, 12.958], [1.436, 3.488, 6.297], [1.541, 10.267, 11.9], [5.035, 7.134, 13.653], [7.749, 8.847, 8.857], [9.305, 2.76, 13.12], [5.12, 1.226, 10.315], [1.759, 7.938, 11.456], [9.06, 3.06, 6.643], [9.16, 4.525, 7.288], [2.323, 1.757, 8.514], [8.562, 3.054, 11.611], [3.732, 4.772, 12.222], [1.824, 6.529, 10.687], [2.502, 4.258, 5.284], [5.231, 5.897, 5.506], [8.916, 7.955, 9.523], [8.028, 4.516, 11.629], [0.892, 1.212, 9.036], [1.892, 6.64, 9.076], [6.717, 8.204, 11.308], [6.211, 0.25, 14.929], [6.396, 6.218, 6.65], [0.356, 9.141, 11.676], [6.425, 4.864, 7.588], [9.197, 1.808, 7.676], [10.189, 8.69, 10.14], [5.918, 7.503, 7.506], [6.14, 3.351, 7.011], [2.119, 2.193, 6.962], [5.834, 2.175, 8.08], [2.891, 2.614, 9.828], [3.899, 4.96, 5.934], [7.746, 3.728, 15.099], [10.445, 3.09, 5.703], [4.702, 3.563, 6.262], [10.228, 8.047, 12.764], [3.451, 1.54, 12.274], [0.57, 5.679, 11.264], [3.192, 3.628, 16.171], [4.768, 5.51, 13.323], [4.078, 2.252, 10.997], [4.683, 3.686, 11.437], [8.867, 0.551, 9.697], [7.493, 2.953, 6.128], [5.429, 1.523, 15.672], [8.062, 7.34, 10.835], [7.157, 9.734, 11.434], [8.782, 3.841, 17.746], [9.209, 6.753, 8.494], [0.376, 6.528, 6.676], [5.028, 0.92, 8.745], [6.278, 7.516, 12.679], [9.854, 1.72, 9.159], [5.696, 10.062, 8.245], [9.309, 6.097, 7.046], [1.32, 4.409, 7.657], [2.194, 4.872, 16.558], [7.023, 10.167, 23.53], [6.819, 0.492, 19.426], [1.77, 2.432, 25.295], [5.274, 3.803, 23.82], [8.854, 3.494, 21.652], [8.18, 7.246, 15.961], [3.525, 6.387, 24.923], [2.037, 1.049, 20.901], [1.773, 3.802, 23.822], [6.969, 7.426, 21.206], [8.772, 9.054, 23.823], [5.364, 8.861, 21.618], [5.276, 5.242, 25.346], [5.131, 9.82, 19.714], [1.679, 4.574, 19.888], [7.022, 7.642, 23.338], [0.025, 6.388, 24.923], [0.02, 7.64, 23.338], [8.773, 7.683, 25.296], [5.316, 3.458, 21.69], [3.559, 2.337, 21.26], [5.275, 10.492, 25.346], [-0.15, 2.501, 17.56], [6.82, 8.487, 19.468], [9.265, 1.025, 18.378], [5.047, 0.954, 21.135], [1.77, 7.682, 25.298], [5.236, 6.322, 20.97], [1.772, 9.052, 23.824], [7.025, 6.388, 24.922], [3.518, 7.64, 23.339], [0.239, 3.03, 19.54], [0.023, 1.139, 24.92], [0.023, 10.166, 23.532], [8.619, 9.93, 19.778], [6.108, 6.041, 17.488], [2.008, 6.352, 20.653], [1.812, 3.611, 21.715], [0.019, 2.39, 23.336], [8.592, 0.868, 21.255], [6.7, 9.82, 16.206], [8.827, 4.327, 19.816], [6.855, 1.952, 21.224], [8.773, 10.492, 25.346], [3.517, 2.39, 23.337], [6.677, 7.973, 17.315], [0.025, 4.918, 23.533], [1.774, 10.491, 25.347], [5.452, 7.12, 15.226], [5.27, 2.433, 25.292], [3.952, 0.748, 18.612], [3.764, 1.767, 16.844], [1.776, 5.24, 25.348], [3.524, 1.139, 24.921], [8.77, 2.433, 25.292], [3.524, 4.917, 23.533], [5.271, 7.683, 25.294], [8.774, 3.804, 23.82], [0.192, 9.9, 19.931], [7.024, 1.14, 24.919], [3.522, 10.166, 23.533], [8.574, 8.693, 21.468], [1.616, 9.232, 17.597], [5.273, 9.054, 23.822], [2.003, 0.055, 19.107], [7.019, 2.392, 23.336], [5.329, 3.172, 17.503], [1.046, 10.432, 15.752], [8.774, 5.242, 25.346], [7.705, 5.873, 20.197], [7.024, 4.919, 23.53], [2.487, 5.502, 18.056], [1.679, 8.844, 14.718], [3.251, 0.08, 15.817], [3.609, 7.454, 21.273], [1.168, 2.176, 12.359], [3.096, 9.087, 20.0], [9.6, 2.005, 15.713], [3.37, 8.148, 16.274], [5.397, 4.724, 19.334], [9.3, 6.11, 12.28], [10.191, 5.678, 14.132], [9.762, 9.541, 15.784], [2.474, 6.032, 15.47], [1.456, 6.941, 13.631], [8.791, 8.57, 18.035], [1.606, 1.412, 17.443], [9.38, 5.305, 15.985], [4.889, 8.686, 17.95], [5.501, 4.621, 15.634], [0.7, 4.225, 16.638], [9.647, 10.434, 12.044], [0.012, 1.787, 21.307], [3.169, 10.166, 13.423], [3.358, 3.442, 19.607], [-0.12, 5.522, 19.456], [0.626, 7.6, 19.103], [7.196, 1.785, 17.47], [3.646, 7.9, 13.494], [0.034, 7.058, 16.815], [5.316, 10.056, 13.837], [7.119, 3.101, 19.63]]}, "run_times": ["melt and quench of 2 cells with the learned potential PET-MAD, 64 runs (174 atoms): 2,757 to 5,370 s each on 4 vCPUs (AMD EPYC, Intel Xeon).", "r²SCAN relaxation, 128 runs (174 atoms): 119 to 1,285 s each on 16 vCPUs (AMD EPYC, Intel Xeon).", "HSE06 single point, 3 runs (174 atoms): 583 to 1,109 s each on 16 vCPUs (AMD EPYC, Intel Xeon)."]}